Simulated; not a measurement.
{"formula": "GdCoSi2", "space_group": "Cmcm", "property": "surface energy and work function", "of": {"face": "(1 1 0)", "termination": "Gd, with Si at 0.55 Å beneath it as cut"}, "method": {"name": "r²SCAN on a slab", "program": "dft", "known_error": "In our r²SCAN tests on four faces of Fe and Ni, work functions were 0.25 to 1.0 eV too low, and Fe's mean surface energy matched measurement; other magnets' are untested."}, "notes": ["The slab was started in the crystal's magnetic order, and no other was tried at the face.", "The surface stress is rough: in our test on one face of a metal, it went from 0.8 to 1.9 N/m with the mesh and the thickness.", "The moments are sizes, for each element's outermost atoms, however deep those lie. Each is within a sphere whose radius is about 0.4 of its atom's shortest bond, so a change in that bond at the face changes the value by that alone.", "The cut breaks 24.1 Gd–Si (3.03 to 3.18 Å), 12.0 Gd–Co (3.07 Å) and 6.0 Co–Si (2.32 Å) bonds per nm², for the two new faces together.", "The slab is bare and stoichiometric. A learned potential (PET-OMat, with Tb for Gd) chose its cut and starting positions, from which r²SCAN relaxed it. A reconstruction may have been missed, and no other thickness was tried.", "The remaining notes are on the crystal's structure and ground state.", "r²SCAN can choose the wrong magnetic order in a metal."], "values": {"surface_energy_J_per_m2": 1.6, "work_function_eV": 3.16, "tensile_surface_stress_averaged_over_directions_N_per_m": 0.8, "outer_atoms_move_out_from_slab_middle_A": {"Gd": -0.21}, "moment_within_spheres_of_topmost_atoms_μB": {"Gd": 7.09}, "their_moment_within_spheres_in_the_crystal_μB": {"Gd": 7.08}}, "structure": {"cell": {"a": 4.052, "b": 16.2, "c": 3.983}, "sites": [["Gd", "4c", 0, 0.1082, 0.25], ["Co", "4c", 0, 0.3201, 0.25], ["Si", "4c", 0, 0.457, 0.25], ["Si", "4c", 0, 0.75, 0.25]], "relaxed_in": "r²SCAN", "starting_structure": "a calculated one from the Open Quantum Materials Database", "slab": {"atoms": 48, "thickness_A": 11.8, "surface_cell": {"a": 7.97, "b": 8.35, "gamma": 90.0}}}, "ground_state": {"method": "r²SCAN", "program": "dft", "energy_above_hull_meV_per_atom": 0, "magnetic_order": "antiferromagnetic"}, "run_times": {"this_property": ["The learned potential PET-OMat, first guess at the structure, which DFT may not use (16 atoms): 8 s on 4 vCPUs (AMD EPYC).", "The learned potential PET-OMat, screening and relaxations of candidate slabs, 5 runs: from 45 s (at most 96 atoms, 1 face) to 5.4 min (at most 96 atoms, 12 faces) on 16 vCPUs (AMD EPYC), summing to 9.3 min.", "r²SCAN relaxation in a fixed cell, 3 runs (25 k-points, spin-polarised, cell with vacuum): from 67 s (48 atoms, 5 steps) to 2.4 min (64 atoms, 5 steps) on 16 vCPUs (AMD EPYC), summing to 4.8 min.", "r²SCAN single point, 6 runs (spin-polarised): from 54 s (16 atoms, 833 k-points) to 12 min (64 atoms, 49 k-points, cell with vacuum) on 16 vCPUs, summing to 24 min.", "Together these used 10 vCPU-hours.", "These runs were for 3 cuts of its faces together."]}}